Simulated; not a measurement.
{"material": "amorphous Ge₃₆Sb₂₈Se₃₆", "family": "infrared chalcogenide glasses", "design": {"base": "Se", "second": "Ge", "second_percent": 36, "third": "Sb", "third_percent": 28, "fourth": null, "fourth_percent": 0}, "nominal_atomic_percent": {"Ge": 36.0, "Sb": 28.0, "Se": 36.0}, "method": "One cell of this glass, which learned potentials quenched from the melt and DFT then relaxed. One cell's values scatter about the glass's. The melts were cooled under a load, which was chosen to bring six trial glasses near their measured densities. So fast a quench leaves more disorder than a real glass has, and the composition may really crystallise or unmix. VASP then calculated the cells in r²SCAN+rVV10 at one k-point, without spin. A cell counts as relaxed if no force is over 0.15 eV/Å. A learned potential proposes how the ions follow a strain or a field, and directions in which it slides are pinned. That can leave one cell's modulus a fifth too high. The moduli are Voigt's averages, an upper bound. Neighbours are counted within 0.4 Å of the sum of their covalent radii but not across four-membered rings, and their means are over the atoms. The mean bond length averages each kind of bond's median. The formation energy is from the elements' crystals and molecules, whose runs had their own cutoff and k-meshes, with no correction. The electrons' responses are plain r²SCAN's. The spectrum is of independent electrons on a finer mesh, with the empty bands raised by HSE06's shift. Tauc's line is fitted where α is 100,000 to 400,000 per cm. The index is at 1550 nm, from that spectrum alone. The index leaves out the defects' absorption, below the Tauc gap or under 0.25 eV in r²SCAN. A nearly gapless cell's index can be a fifth from the others'.", "check_against_measurements": {"summary": "Against measurements on chalcogenide films and glasses, this method's mean error, and its root-mean-square error in a change, were: density 3% low and 4% (32 cases, and 1 with no value); Young's modulus 14% low and 20% (32 cases); index 7% high and 11% (18 cases); dielectric constant κ 4% high and 24% (8 cases, and 2 with no value); Tauc gap 22% low and 29% (27 cases). Over amorphous materials of all sorts, they were 1% high and 2% for 50 bond lengths, and 1% high and 13% for 53 coordination numbers. Between like materials the Tauc gap did no better than predicting no change. There were too few cases to judge dielectric constant κ. No formation energy or thermal conductivity was compared.", "properties": {"density": {"bar": "met", "least_change_taken_as_resolved": "10%"}, "Young's modulus": {"bar": "missed, with an error in a change of 20%, against a bar of 13% and 44% for predicting no change", "least_change_taken_as_resolved": "22%"}, "refractive index": {"bar": "missed, with an error in a change of 11%, against a bar of 3.5% and 22% for predicting no change", "least_change_taken_as_resolved": "13%"}, "mean bond length": {"bar": "missed, with an error in a change of 2.7% among films, against a bar of 2% and 22% for predicting no change", "least_change_taken_as_resolved": "4%"}, "mean coordination number": {"bar": "missed, with an error in a change of 13% (15% among films), against a bar of 10% and 69% for predicting no change", "least_change_taken_as_resolved": "17%"}}, "failed": {"Tauc gap, between like materials": "an error in a change of 29%, against a bar of 9% and 24% for predicting no change"}}, "atoms_in_the_cell": {"Ge": 36, "Sb": 28, "Se": 36}, "density_g_per_cm3": 5.243, "youngs_modulus_gpa": 36.068, "mean_coordination": 3.02, "mean_bond_length_angstrom": 2.594, "formation_energy_ev_per_atom": -0.026, "refractive_index": 4.593, "tauc_gap_ev": 0.451, "bulk_modulus_gpa": 23.0, "shear_modulus_gpa": 14.559, "electronic_dielectric_constant": 17.893, "hse06_gap_between_levels_at_gamma_ev": 0.87, "failures": [], "structure_from_the_learned_potential": {"cubic_cell_side_angstrom": 14.116, "positions_angstrom": {"Ge": [[13.477, 6.857, 9.353], [4.197, 12.187, 3.054], [10.346, 6.426, 8.367], [7.501, 5.936, 10.591], [7.772, 12.83, 7.537], [7.491, 6.311, 6.527], [1.357, 8.357, 8.939], [3.696, 8.287, 9.965], [5.049, 6.181, 10.538], [0.978, 3.651, 7.822], [0.604, 9.008, 11.651], [9.846, 10.033, 11.944], [12.469, 4.618, 2.534], [1.44, 12.605, 10.801], [1.167, 10.898, 8.874], [2.321, 4.454, 5.863], [10.352, 13.74, 12.62], [11.626, 3.044, 4.371], [0.937, 13.151, 6.499], [10.489, 7.642, 12.323], [11.854, 13.389, 3.46], [13.438, 0.307, 11.665], [11.017, 7.506, 0.598], [2.553, 2.2, 11.026], [9.452, 8.74, 1.984], [2.325, 9.631, 5.486], [2.09, 4.873, 0.832], [6.378, 12.947, 13.781], [5.229, 3.473, 13.451], [8.249, 2.129, 6.045], [10.308, 3.518, 6.469], [13.978, 14.102, 4.489], [0.573, 1.126, 7.962], [2.086, 11.077, 2.373], [0.34, 3.969, 13.177], [4.609, 13.541, 5.25]], "Sb": [[3.279, 11.433, 7.229], [8.336, 3.379, 10.413], [4.189, 6.139, 6.744], [7.756, 3.264, 2.57], [9.195, 10.797, 0.343], [6.17, 0.907, 3.272], [6.439, 10.304, 13.961], [11.0, 3.995, 9.347], [1.919, 5.887, 3.529], [3.232, 9.467, 12.337], [12.295, 5.688, 11.54], [10.344, 11.629, 4.843], [1.812, 4.584, 10.161], [6.117, 10.361, 2.707], [8.593, 0.003, 0.509], [6.87, 12.927, 11.079], [7.88, 2.867, 13.884], [5.78, 5.416, 2.577], [3.919, 8.148, 3.806], [4.465, 14.059, 1.116], [5.674, 4.182, 5.251], [4.416, 4.201, 8.908], [11.746, 11.802, 11.212], [0.769, 12.827, 0.799], [7.957, 12.617, 3.314], [7.55, 10.158, 10.47], [8.201, 6.831, 3.385], [13.368, 8.564, 1.205]], "Se": [[2.797, 8.889, 1.578], [9.517, 0.18, 6.947], [1.234, 1.555, 12.9], [0.579, 10.619, 4.166], [13.74, 2.293, 5.132], [1.219, 7.82, 6.565], [12.371, 12.373, 1.373], [3.738, 3.11, 1.191], [5.93, 13.684, 8.749], [8.94, 10.96, 8.403], [1.475, 0.289, 2.767], [13.262, 5.184, 7.504], [4.524, 5.73, 12.847], [13.438, 10.687, 12.903], [3.541, 2.634, 4.923], [11.751, 8.328, 8.528], [0.234, 7.163, 13.306], [11.07, 9.435, 3.609], [8.151, 7.432, 8.773], [4.861, 1.991, 11.594], [8.247, 6.818, 12.674], [7.237, 3.2, 8.062], [3.598, 11.964, 11.745], [10.865, 5.119, 0.862], [9.047, 0.116, 10.639], [4.909, 9.475, 8.326], [13.436, 11.696, 7.58], [10.005, 5.913, 6.002], [12.875, 1.355, 9.514], [2.517, 0.417, 9.378], [6.581, 11.946, 5.606], [10.61, 1.31, 3.047], [0.07, 3.266, 1.509], [7.453, 8.395, 5.303], [11.656, 1.582, 12.864], [13.508, 6.722, 3.31]]}}, "structure_relaxed_by_dft": {"cubic_cell_side_angstrom": 14.108, "positions_angstrom": {"Ge": [[13.451, 6.749, 9.365], [4.244, 12.253, 3.008], [10.322, 6.304, 8.367], [7.555, 5.864, 10.71], [7.832, 12.811, 7.483], [7.458, 6.301, 6.525], [1.347, 8.279, 8.947], [3.719, 8.176, 9.948], [5.112, 6.054, 10.481], [0.948, 3.547, 7.884], [0.479, 8.854, 11.728], [9.93, 10.059, 11.923], [12.456, 4.652, 2.535], [1.389, 12.555, 10.848], [1.264, 10.871, 8.907], [2.312, 4.404, 5.971], [10.343, 13.774, 12.728], [11.648, 3.049, 4.369], [0.989, 13.081, 6.479], [10.574, 7.66, 12.307], [11.843, 13.377, 3.544], [13.384, 0.35, 11.807], [11.078, 7.464, 0.596], [2.512, 2.14, 11.038], [9.472, 8.704, 1.924], [2.244, 9.6, 5.559], [2.181, 4.997, 0.932], [6.334, 12.974, 13.761], [5.174, 3.42, 13.433], [8.131, 2.005, 5.867], [10.153, 3.458, 6.385], [13.985, 14.099, 4.496], [0.518, 1.045, 7.981], [2.112, 11.135, 2.405], [0.324, 4.877, 12.853], [4.667, 13.734, 5.076]], "Sb": [[3.355, 11.367, 7.259], [8.354, 3.283, 10.471], [4.234, 6.069, 6.813], [7.623, 3.367, 2.564], [9.132, 10.791, 0.304], [6.16, 0.86, 3.004], [6.389, 10.281, 13.925], [11.018, 3.772, 9.216], [1.834, 5.729, 3.633], [3.157, 9.418, 12.31], [12.101, 5.516, 11.43], [10.423, 11.494, 4.934], [1.995, 4.565, 10.089], [6.14, 10.343, 2.658], [8.493, 0.146, 0.561], [6.966, 12.907, 11.036], [7.834, 2.967, 13.827], [5.723, 5.653, 2.397], [3.731, 7.995, 3.947], [4.284, 14.033, 0.988], [5.698, 4.325, 5.026], [4.634, 4.013, 8.803], [11.826, 11.872, 11.299], [0.738, 12.87, 0.781], [8.125, 12.45, 3.328], [7.634, 10.119, 10.46], [8.167, 6.877, 3.391], [13.309, 8.646, 1.452]], "Se": [[2.878, 8.954, 1.661], [9.568, 0.155, 6.812], [1.134, 1.684, 12.855], [0.58, 10.682, 4.181], [13.754, 2.292, 5.176], [1.005, 7.838, 6.599], [12.365, 12.365, 1.444], [3.75, 3.116, 1.236], [6.035, 13.743, 8.745], [8.996, 10.931, 8.369], [1.316, 0.475, 2.661], [13.224, 5.069, 7.482], [4.514, 5.664, 12.796], [13.391, 10.578, 13.037], [3.555, 2.736, 4.776], [11.701, 8.231, 8.587], [0.67, 7.264, 13.701], [11.106, 9.317, 3.584], [8.159, 7.324, 8.827], [4.811, 1.873, 11.644], [8.281, 6.909, 12.743], [7.452, 3.378, 7.968], [3.599, 11.899, 11.73], [10.665, 5.153, 1.06], [9.169, 0.036, 10.607], [4.97, 9.445, 8.362], [13.493, 11.609, 7.581], [9.955, 5.886, 5.97], [12.759, 1.098, 9.487], [2.467, 0.346, 9.395], [6.557, 12.06, 5.568], [10.59, 1.294, 3.083], [14.037, 3.686, 1.007], [7.403, 8.452, 5.291], [11.592, 1.683, 12.894], [13.47, 6.743, 3.458]]}}, "run_times": ["melt and quench on a learned NEP in LAMMPS, and an anneal on PET-MAD-S 1.6, 6 runs (100 atoms): 1,211 to 1,257 s each on 4 vCPUs (AMD EPYC).", "r²SCAN+rVV10 relaxation in VASP, 6 runs (100 atoms): 435 to 1,268 s each on 16 vCPUs (AMD EPYC, Intel Xeon).", "r²SCAN response to a field in VASP, 3 runs (100 atoms): 2,623 to 3,209 s each on 16 vCPUs (AMD EPYC, Intel Xeon).", "r²SCAN+rVV10 elastic constants in VASP, 5 runs (100 atoms): 628 to 891 s each on 16 vCPUs (AMD EPYC).", "HSE06 levels in VASP, 4 runs (100 atoms): 99 to 240 s each on 16 vCPUs (AMD EPYC, Intel Xeon).", "r²SCAN optical spectrum in VASP, 4 runs (100 atoms): 423 to 881 s each on 16 vCPUs (AMD EPYC, Intel Xeon).", "r²SCAN response to a field in VASP, with no result: 192 s on 16 vCPUs (AMD EPYC).", "r²SCAN+rVV10 force constants in VASP, 2 runs (100 atoms): 438 to 889 s each on 16 vCPUs (AMD EPYC).", "r²SCAN+rVV10 elastic constants in VASP, with no result: 1,070 s on 16 vCPUs (AMD EPYC)."]}